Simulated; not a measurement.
{"material": "AlN with Mg on 25% of the cation sites and Mo on 8.33% of the cation sites, stress-free", "series": ["AlN with 3n Mg on cation sites and n Mo on cation sites, in a cell of 48 formula units, stress-free: the number n changes"], "method": "Plane-wave PAW DFT in our DFT code, with static nuclei, in a neutral periodic cell of 48 formula units, Al32Mg12Mo4N48. Structures were searched with the learned potential PET-MAD, which also proposed the steps, and relaxed on r²SCAN+rVV10's forces at the k-point (¼, ¼, ¼). Values in r²SCAN, PBEsol and LDA are each relaxed again in that functional, on its own lattice, and HSE06's are single points on the r²SCAN+rVV10 structures. Energies, gaps and charges are taken on four k-points that include Γ, after a search for lower electronic states, which also tries spin in the main method, and in the others if the gap is narrow. A gap is between the last filled and the first empty level there, a defect's included. The smooth cutoff is centred at 570 eV, or 510 eV in HSE06. The cell's size and c/a are free, and it keeps its hexagonal shape. The cations are in one fixed quasi-random arrangement. Coordinations are Hoppe's effective ones, with their weighted bond lengths. The dopants' and vacancies' sites aren't searched again in the reversed state, so it can differ in energy. Uniform reversal is a climbing elastic band on which the columns of atoms along c are held in step. The atoms are otherwise free. A barrier is its top over the starting state. That top wasn't tested for a second unstable direction, so a lower way may lie beside it. The polarisation is half the charge that a reversal moves along c, by Berry phases. Those phases, and the images' and the reversed state's energies, are at (¼, ¼, ¼). The steepest slope is the field along c at which the band's own path would run downhill throughout. Nothing is relaxed in a field, so it only estimates the intrinsic coercive field. Real films switch by nuclei and moving walls, at lower fields. The free path holds no atoms, and its barrier depends on the cell's size. It was searched with PET-MAD, on which its way between the saddles rests. The other methods have only the saddle that is highest in the main one.", "known_errors": ["The checks against measurements give mean differences, for r²SCAN+rVV10 unless another method is named. Our marks were set beforehand. A value's is in brackets, and changes between compositions or stresses have to be within 50% of their size, with 80% going the right way.", "The polarisation, against the remanent one of AlScN, AlBN, AlYN, AlGdN, GaScN and ZnMgO films: 7% off on 15 values (mark 10%); the changes are 37% off; 6 of 6 go the right way. This met our marks.", "The steepest slope of a uniform reversal's energy against its polarisation, in stress-free cells, against alloy films' coercive fields: 4.0 times as large on 9 values (mark 50%). This missed our marks. In clamped AlScN it's 6 times. Films switch by nuclei and moving walls.", "That slope's relative changes, against those of coercive fields: the changes are 39% off; 12 of 14 go the right way. This met our marks.", "Barriers have no measured values. Other dopants weren't checked, nor the effects of vacancies.", "VASP's r²SCAN+rVV10 differs by 1% on 6 barriers (of 228 meV per formula unit on average).", "In undoped crystals, on 24 barriers (of 409 meV per formula unit on average), the differences from the RPA are 3% for r²SCAN+rVV10, 4% for r²SCAN, 8% for PBEsol, 4% for LDA and 2% for HSE06.", "The free path is searched twice, the second time harder, and the lower sound one is kept. ", "Our DFT code warns that the Berry phases' mesh is coarse, but 2×2×4 k-points changed 7 polarisations by 0.2% at most.", "Another quasi-random arrangement of the dopants changed 12 uniform barriers by 4% on average, and 19 meV per formula unit at most."], "doubts": ["Some of these results are doubtful; see the notes after them."], "starting_state": {"r²SCAN+rVV10": {"a_A": 3.204, "c_A": 5.037, "c_over_a": 1.572, "mean_u": 0.3849, "least_and_most_buckling_of_a_column_A": [0.38, 0.7], "volume_per_cation_site_A3": 22.39, "by_element": {"Al": {"coordination": 3.8, "bond_A": 1.888, "bader_charge_e": 2.49}, "Mo": {"coordination": 3.9, "bond_A": 1.865, "bader_charge_e": 2.25}, "Mg": {"coordination": 3.8, "bond_A": 2.049, "bader_charge_e": 1.7}, "N": {"coordination": 3.7, "bond_A": 1.914, "bader_charge_e": -2.27}}}, "gap_eV": {"r²SCAN+rVV10": 0.27, "HSE06": 0.93}}, "uniform_reversal": {"by the layered hexagonal structure": {"motion": "Each buckled layer flattens, and buckles the other way.", "barrier_meV_per_formula_unit": {"r²SCAN+rVV10": 101.3, "r²SCAN": 110.6, "PBEsol": 80.2, "LDA": 72.6, "HSE06": 107.1}, "no_polarisation": {"r²SCAN+rVV10": "The gap falls under 0.15 eV on this route.", "r²SCAN": "The gap falls under 0.15 eV on this route.", "PBEsol": "The gap falls under 0.15 eV on this route.", "LDA": "The gap falls under 0.15 eV on this route."}, "reversed_state's_energy_meV_per_formula_unit": {"r²SCAN+rVV10": 23.5, "r²SCAN": 23.4, "PBEsol": 22.2, "LDA": 22.2}, "r²SCAN+rVV10": {"images": {"energy_meV_per_formula_unit": [0.0, 9.9, 36.7, 69.3, 93.6, 101.7, 96.5, 101.5, 95.3, 76.7, 50.8, 31.0, 23.5], "largest_force_left_eV_per_A": 0.05}}, "top": {"r²SCAN+rVV10": {"a_A": 3.344, "c_A": 4.38, "c_over_a": 1.31, "mean_u": 0.5381, "least_and_most_buckling_of_a_column_A": [-0.21, -0.09], "volume_per_cation_site_A3": 21.22, "by_element": {"Al": {"coordination": 4.1, "bond_A": 1.923, "bader_charge_e": 2.51}, "Mo": {"coordination": 4.2, "bond_A": 1.921, "bader_charge_e": 2.24}, "Mg": {"coordination": 4.4, "bond_A": 2.073, "bader_charge_e": 1.7}, "N": {"coordination": 4.0, "bond_A": 1.948, "bader_charge_e": -2.29}}}, "gap_eV": {"r²SCAN+rVV10": 0.26, "HSE06": 0.94}}}}, "lowest_free_path_found": {"search": "PET-MAD relaxed 10 paths, towards 1 reversed state. The one that was kept, by its r²SCAN+rVV10 top, began as the route by the layered hexagonal structure, taken by single columns. It has 14 high summits in PET-MAD, of which r²SCAN+rVV10 refined 3.", "barrier_meV_per_formula_unit": {"r²SCAN+rVV10": 78.8, "r²SCAN": 75.4, "PBEsol": 75.8, "LDA": 79.5, "HSE06": 73.8}, "r²SCAN+rVV10": {"barrier_eV_per_cell": 3.78, "barrier_over_the_lowest_uniform_one": 0.78, "columns_at_the_top": {"under a fifth of the way": 14, "on their way": 3, "over four fifths of the way": 7}}, "top": {"r²SCAN+rVV10": {"a_A": 3.22, "c_A": 5.074, "c_over_a": 1.576, "mean_u": 0.4642, "least_and_most_buckling_of_a_column_A": [-0.71, 0.67], "volume_per_cation_site_A3": 22.78, "by_element": {"Al": {"coordination": 3.7, "bond_A": 1.882, "bader_charge_e": 2.49}, "Mo": {"coordination": 3.8, "bond_A": 1.861, "bader_charge_e": 2.24}, "Mg": {"coordination": 3.7, "bond_A": 2.038, "bader_charge_e": 1.7}, "N": {"coordination": 3.6, "bond_A": 1.909, "bader_charge_e": -2.27}}}, "gap_eV": {"r²SCAN+rVV10": 0.32, "HSE06": 1.0}}}, "changes": {"from": "AlN, stress-free", "the barrier to uniform reversal by the layered hexagonal structure, in meV per formula unit": {"r²SCAN+rVV10": -124.9, "r²SCAN": -124.2, "PBEsol": -114.3, "LDA": -121.5, "HSE06": -116.5, "methods_agree_on_the_sign": "yes"}, "the barrier on the lowest free path found, in meV per formula unit": {"r²SCAN+rVV10": -16.2, "r²SCAN": -16.0, "PBEsol": -16.7, "HSE06": -18.2, "methods_agree_on_the_sign": "yes"}}, "r²SCAN+rVV10_structure_at_the_top_by_the_layered_hexagonal_structure": {"cell_A": [[10.033, 0.0, 0.0], [0.0, 11.585, 0.0], [0.0, 0.0, 8.761]], "fractional_positions": {"Al": "0.9981 0.0086 0.9648; 0.1581 0.2489 0.9570; 0.9949 0.1641 0.2144; 0.0029 0.0035 0.4591; 0.1616 0.2443 0.4693; 0.9892 0.1629 0.7076; 0.1589 0.4102 0.6984; 0.0035 0.6797 0.1918; 0.1644 0.9192 0.1930; 0.9927 0.5012 0.4776; 0.9961 0.6671 0.7256; 0.1384 0.9111 0.7282; 0.3306 0.1637 0.1940; 0.4989 0.4134 0.2020; 0.4996 0.2491 0.4466; 0.3316 0.5016 0.9547; 0.5027 0.7401 0.9733; 0.4996 0.9191 0.2330; 0.5054 0.7447 0.4459; 0.5155 0.9128 0.6873; 0.8343 0.2519 0.9640; 0.6707 0.1674 0.2232; 0.6706 0.0014 0.4492; 0.8330 0.2545 0.4564; 0.6771 0.1617 0.6980; 0.8341 0.4126 0.7161; 0.6648 0.5008 0.9849; 0.8406 0.9136 0.2359; 0.6687 0.5014 0.4397; 0.8344 0.7401 0.4639; 0.6655 0.6772 0.7202; 0.8334 0.9150 0.6893", "Mo": "0.1676 0.4160 0.2234; 0.3416 0.1645 0.7282; 0.5076 0.4137 0.7198; 0.6728 0.9984 0.9731", "Mg": "0.9980 0.4956 0.9500; 0.1706 0.7486 0.9646; 0.1619 0.7549 0.4601; 0.3376 0.9948 0.9703; 0.5047 0.2500 0.9798; 0.3289 0.0001 0.4603; 0.3298 0.6750 0.2161; 0.3341 0.5034 0.4760; 0.3353 0.6796 0.7101; 0.8347 0.4167 0.2045; 0.8310 0.7498 0.9590; 0.6716 0.6705 0.2012", "N": "0.0020 0.0030 0.2261; 0.1657 0.2428 0.2350; 0.9951 0.1680 0.4794; 0.1538 0.4056 0.4752; 0.9797 0.0053 0.7391; 0.1575 0.2439 0.7275; 0.9972 0.1726 0.9838; 0.1760 0.4069 0.9896; 0.0177 0.5089 0.2406; 0.1555 0.7648 0.2246; 0.9893 0.6574 0.4925; 0.1552 0.9315 0.5093; 0.0012 0.4907 0.7206; 0.1520 0.7528 0.7311; 0.9970 0.6623 0.9718; 0.1564 0.9296 0.9580; 0.3333 0.0040 0.2213; 0.4971 0.2463 0.2281; 0.3346 0.1836 0.4969; 0.5140 0.4068 0.4902; 0.3624 0.0118 0.7298; 0.5141 0.2436 0.7342; 0.3224 0.1753 0.9684; 0.4959 0.4229 0.9757; 0.3304 0.4849 0.2325; 0.5052 0.7633 0.2206; 0.3460 0.6727 0.4785; 0.5153 0.9157 0.4724; 0.3322 0.4782 0.7288; 0.5109 0.7644 0.7435; 0.3440 0.6558 0.9789; 0.5205 0.9134 0.9870; 0.6692 0.0041 0.2285; 0.8335 0.2420 0.2330; 0.6642 0.1664 0.4753; 0.8270 0.4162 0.4897; 0.6726 0.0018 0.7327; 0.8302 0.2469 0.7287; 0.6772 0.1616 0.9857; 0.8193 0.4101 0.9668; 0.6538 0.4933 0.2260; 0.8438 0.7550 0.2422; 0.6656 0.6598 0.4941; 0.8338 0.9241 0.4701; 0.6605 0.4977 0.7354; 0.8311 0.7577 0.7183; 0.6623 0.6574 0.9645; 0.8329 0.9270 0.9935"}}, "notes_on_the_results": {"doubts": ["In images of the route by the layered hexagonal structure, our DFT code warned of changed_order and no_initial_moments.", "The search for electronic states lowered the top of the route by the layered hexagonal structure by 0.22 eV a cell in r²SCAN+rVV10, 0.21 eV a cell in r²SCAN, 0.06 eV a cell in PBEsol, 0.05 eV a cell in LDA and 0.57 eV a cell in HSE06. The lower energy is used, but the atoms weren't relaxed again in that state.", "In the r²SCAN+rVV10 relaxation's own k-point and electronic state, the top of the route by the layered hexagonal structure lies at 107.5 meV per formula unit, and not 101.3."]}, "run_times": ["one route's r²SCAN+rVV10 relaxations and elastic bands in our DFT code, with starts and steps from PET-MAD (96 atoms): 1,236 s on 8 vCPUs (AMD EPYC).", "a search for paths with PET-MAD, and its r²SCAN+rVV10 saddles in our DFT code, 2 runs (96 atoms): 3,534 to 6,057 s each on 16 vCPUs (AMD EPYC).", "r²SCAN+rVV10 single points in our DFT code, with a search for lower electronic states and Bader charges (96 atoms): 2,337 s on 8 vCPUs (Intel Xeon).", "the phases, bands and saddle relaxed again in r²SCAN, in our DFT code, with steps from PET-MAD (96 atoms): 674 s on 8 vCPUs (Intel Xeon).", "r²SCAN single points in our DFT code, with a search for lower electronic states (96 atoms): 2,503 s on 8 vCPUs (AMD EPYC).", "the phases, bands and saddle relaxed again in PBEsol, in our DFT code, with steps from PET-MAD (96 atoms): 841 s on 8 vCPUs (Intel Xeon).", "PBEsol single points in our DFT code, with a search for lower electronic states (96 atoms): 608 s on 8 vCPUs (AMD EPYC).", "the phases, bands and saddle relaxed again in LDA, in our DFT code, with steps from PET-MAD (96 atoms): 732 s on 8 vCPUs (Intel Xeon).", "LDA single points in our DFT code, with a search for lower electronic states (96 atoms): 517 s on 8 vCPUs (AMD EPYC).", "HSE06 single points in our DFT code, with a search for lower electronic states (96 atoms): 185 s on one H100.", "r²SCAN+rVV10 single points in our DFT code, with a search for lower electronic states and Berry phases (96 atoms): 5,030 s on 8 vCPUs (Intel Xeon).", "r²SCAN single points in our DFT code, with a search for lower electronic states and Berry phases (96 atoms): 2,840 s on 8 vCPUs (AMD EPYC 9755).", "PBEsol single points in our DFT code, with a search for lower electronic states and Berry phases (96 atoms): 1,083 s on 8 vCPUs (AMD EPYC).", "LDA single points in our DFT code, with a search for lower electronic states and Berry phases (96 atoms): 2,222 s on 8 vCPUs (Intel Xeon)."]}